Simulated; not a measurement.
{"formula": "Ba8Bi4O17", "space_group": "P1", "property": "piezoelectric response", "method": {"name": "r²SCAN, from the Berry phases and stresses of strained cells, the Born charges and the vibrations at Γ, at 0 K", "program": "dft", "known_error": "In our tests of r²SCAN on three crystals like wurtzite, d₃₃ was 2 to 20% from the measured one, and a soft crystal's coefficients, or those whose electrons' and atoms' parts largely cancel, can be much further off."}, "notes": ["The coefficients are the independent ones of one domain, in Voigt's notation, with x along a and y in the plane of a and b. e is for a held strain, and d for a free crystal. Both change sign in the inverted crystal.", "The values leave out spin–orbit coupling.", "The remaining notes are on the crystal's structure and ground state.", "The gap in r²SCAN is typically 20 to 30% too narrow, by our tests."], "values": {"largest_longitudinal_e_C_per_m2": 0.45, "largest_longitudinal_d_pC_per_N": 5.8, "largest_shear_d_pC_per_N": 9.6, "size_of_hydrostatic_d_pC_per_N": 2.9, "largest_longitudinal_g_mV_m_per_N": 30.1, "largest_thickness_coupling_k2_percent": 1.1, "largest_shear_thickness_coupling_k2_percent": 1.2, "largest_clamped_film_e31f_C_per_m2": 0.45, "largest_harvesting_figure_GPa": 1.0, "e_C_per_m2": {"e11": -0.09, "e12": 0.22, "e13": 0.0, "e14": -0.02, "e15": 0.0, "e16": 0.02, "e21": -0.1, "e22": 0.02, "e23": -0.02, "e24": 0.01, "e25": -0.06, "e26": 0.2, "e31": 0.09, "e32": -0.13, "e33": 0.44, "e34": -0.05, "e35": -0.08, "e36": -0.14}, "d_pC_per_N": {"d11": -1.9, "d12": 2.8, "d13": -0.4, "d14": -1.4, "d15": -0.8, "d16": 0.7, "d21": -1.0, "d22": 0.9, "d23": -0.2, "d24": -0.8, "d25": -2.5, "d26": 5.8, "d31": -0.1, "d32": -2.8, "d33": 5.7, "d34": -1.1, "d35": -1.1, "d36": -3.8}}, "structure": {"cell": {"a": 6.281, "b": 6.312, "c": 14.055, "alpha": 102.6, "beta": 102.38, "gamma": 90.25}, "sites": [["Ba", "1a", 0, 0, 0], ["Ba", "1a", 0.0845, 0.6147, 0.1698], ["Ba", "1a", 0.1819, 0.2287, 0.321], ["Ba", "1a", 0.3598, 0.3812, 0.6905], ["Ba", "1a", 0.5073, 0.495, 0.0008], ["Ba", "1a", 0.6472, 0.7251, 0.3207], ["Ba", "1a", 0.7621, 0.3086, 0.4933], ["Ba", "1a", 0.8612, 0.9127, 0.6879], ["Bi", "1a", 0.2684, 0.805, 0.5044], ["Bi", "1a", 0.428, 0.9435, 0.8431], ["Bi", "1a", 0.5946, 0.1034, 0.1624], ["Bi", "1a", 0.9259, 0.4489, 0.8368], ["O", "1a", -0.0025, 0.5995, 0.4333], ["O", "1a", 0.0754, 0.0514, 0.5573], ["O", "1a", 0.0698, 0.5409, 0.987], ["O", "1a", 0.13, 0.6917, 0.8062], ["O", "1a", 0.1727, 0.2149, 0.8156], ["O", "1a", 0.3296, 0.9337, 0.1832], ["O", "1a", 0.4195, 0.3858, 0.1864], ["O", "1a", 0.4231, 0.7881, 0.6467], ["O", "1a", 0.4311, 0.0451, -0.0017], ["O", "1a", 0.4246, 0.0112, 0.4426], ["O", "1a", 0.4478, 0.5578, 0.4385], ["O", "1a", 0.6736, 0.6756, 0.8588], ["O", "1a", 0.7157, 0.1924, 0.8548], ["O", "1a", 0.7522, 0.8179, 0.1253], ["O", "1a", 0.7617, 0.1308, 0.3125], ["O", "1a", 0.783, 0.3551, 0.6841], ["O", "1a", 0.8417, 0.2823, 0.1337]], "relaxed_in": "r²SCAN", "starting_structure": "a calculated one from the Alexandria database"}, "ground_state": {"method": "r²SCAN", "program": "dft", "energy_above_hull_meV_per_atom": 12, "magnetic_order": "none"}, "notes_on_the_results": {"notes": ["Elastic constants, with the atoms free and no field: C₁₁ = 148, C₁₂ = 73.5, C₁₃ = 52.5, C₂₂ = 138, C₂₃ = 46.9, C₃₃ = 99.8, C₄₄ = 30.8, C₅₅ = 29.7 and C₆₆ = 35.3 GPa, among others.", "The longitudinal e is largest in size along (x, y, z) = (−0.12, −0.04, 0.99), at +0.45 C/m². Of that, −0.02 comes from the electrons with the atoms held, and +0.47 from the atoms' shifts.", "A plate's most nearly longitudinal thickness vibration has a coupling k² of up to 1.1%, with the plate's normal along (x, y, z) = (−0.05, −0.05, 1.00). Along it, the static permittivity with the cell held is 21.2, and the stiffness against stretching is 101 GPa. A shear thickness vibration's k² is up to 1.2%, with the normal along (x, y, z) = (−0.52, −0.44, 0.73). Its motion is along (x, y, z) = (0.08, 0.81, 0.58), with an e of 0.31 C/m² in size and a stiffness at zero field of 36.1 GPa. The static permittivity along that normal is 24.7.", "In a film that its substrate holds in the plane, the transverse coefficient e₃₁,f, which is the charge on its faces for a stretch in the plane, is up to 0.45 C/m² in size, with the film's normal along (x, y, z) = (−0.20, −0.07, 0.98). With that normal, e₃₁,f is −0.45 C/m² for a stretch along (x, y, z) = (0.41, 0.90, 0.15), against −0.04 for one across that. Of the −0.45, +0.09 comes from the electrons with the atoms held, and −0.54 from the atoms' shifts. The harvesting figure e₃₁,f²/ε is up to 1.0 GPa, with the normal along (x, y, z) = (−0.16, −0.09, 0.98), where the film's relative permittivity is 21.9.", "In size, the largest longitudinal d is 5.8 pC/N, along (x, y, z) = (−0.08, 0.00, 1.00). The largest voltage coefficient g of a plate with electrodes on its faces, which is d over the free crystal's permittivity, both along its normal, is 30.1 mV m/N, along (x, y, z) = (0.00, −0.05, 1.00). The largest shear coefficient of any cut is 9.6 pC/N in size, with the field along (x, y, z) = (−0.29, −0.57, 0.77), and the shear in a plane that contains the field. The hydrostatic coefficient, which is the polarisation that an equal pressure on all sides gives, is 2.9 pC/N in size."]}, "run_times": {"this_property": ["r²SCAN DFPT Γ-point phonons, permittivity and Born charges with their ground state (29 atoms, 32 k-points, further k-points of its own for the field's response): 8.9 min on 16 vCPUs (AMD EPYC).", "r²SCAN single point with Berry-phase polarisation, 13 runs (29 atoms, 108 k-points): 41 s to 1.9 min each on 16 vCPUs (Intel Xeon), summing to 17 min.", "Together these used 6.8 vCPU-hours."]}}